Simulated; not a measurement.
{"formula": "Ag2Ni2PtO6", "space_group": "C2/m", "property": "electric field gradients and quadrupole couplings", "method": {"name": "r²SCAN+U (U = 2.4 eV on Ni)", "program": "our DFT code", "known_error": "In our tests on 74 crystals, none a known magnet or with a U, 83 quadrupole couplings lay typically 10% from the measured ones, but small ones can be far off, and in four salts with nearly degenerate d orbitals Fe's Mössbauer splittings were mostly 1.6 to 3 times too large."}, "notes": ["The gradients are for atoms at rest. Vzz is the tensor's principal value of largest size. A coupling is the size of eQVzz/h, for the isotope's tabulated quadrupole moment Q (Stone, IAEA, INDC(NDS)-0833, 2021). A site's number counts its element's sites in the structure's order.", "Spin–orbit coupling is left out, which can move the gradients at and beside Pt. In our tests it moved some heavy elements' by next to nothing, and Bi's in Bi₂Se₃ by over half.", "The gradient at Ni is less sure than the known error says. In our repeats of gradients over 0.3 × 10²¹ V/m² that passed our other checks, our DFT code's and VASP's sizes differed by over a quarter at 17 of 48 sites of Ni and 12 of 44 of Ir, against 4% of all others.", "The gradients are those of the magnetic state, whose order, uneven filling of the orbitals or slight distortion can give a site a gradient or an asymmetry that the structure's symmetry forbids. Where it makes a site's atoms differ, the largest is given. An NQR line leaves out the hyperfine field of that order, which would split it.", "The remaining notes are on the crystal's structure and ground state.", "r²SCAN+U can choose the wrong magnetic order, or give one to a crystal that really has none."], "caution": "Some of these results are doubtful; see the notes after them.", "values": {"sites": {"Ag": {"Vzz_1e21_V_per_m2": 9.77, "asymmetry": 0.24}, "Ni": {"Vzz_1e21_V_per_m2": -0.29, "asymmetry": 0.67, "isotope": "61Ni", "quadrupole_coupling_size_MHz": 1.12, "highest_NQR_line_MHz": 0.601}, "Pt": {"Vzz_1e21_V_per_m2": null}, "O1": {"Vzz_1e21_V_per_m2": 5.54, "asymmetry": 0.06, "Vzz_axis": "towards a neighbouring Pt", "isotope": "17O", "quadrupole_coupling_size_MHz": 3.43, "highest_NQR_line_MHz": 1.03}, "O2": {"Vzz_1e21_V_per_m2": 7.87, "asymmetry": 0.69, "Vzz_axis": "towards a neighbouring Pt", "isotope": "17O", "quadrupole_coupling_size_MHz": 4.87, "highest_NQR_line_MHz": 1.36}}}, "structure": {"cell": {"a": 5.251, "b": 8.896, "c": 5.892, "beta": 108.18}, "sites": [["Ag", "4g", 0, 0.3187, 0], ["Ni", "4h", 0, 0.3349, 0.5], ["Pt", "2c", 0, 0, 0.5], ["O", "4i", 0.3924, 0, 0.6967], ["O", "8j", 0.112, 0.1664, 0.3219]], "relaxed_in": "r²SCAN+U (U = 2.4 eV on Ni)", "starting_structure": "a calculated one from the Alexandria database"}, "ground_state": {"method": "r²SCAN+U", "program": "our DFT code", "energy_above_hull_meV_per_atom": 81, "magnetic_order": "ferromagnetic"}, "notes_on_the_results": {"notes": ["In 10²¹ V/m², Vzz comes out as +7.25 (asymmetry 0.25) at Pt. That isn't given as a value, since it's what is left of large parts that cancel, on which our codes have disagreed.", "By Löwdin's projections, O1's p orbital along the axis of Vzz holds 1.57 electrons, and the two across it 1.72 each on average; O2's p orbital along the axis of Vzz holds 1.55 electrons, and the two across it 1.73 each on average. These counts move charge from anions to cations, so they compare only between sites with like neighbours, and to about 0.03 electron. In our tests an imbalance of under 0.2 electron followed the gradient poorly.", "At Ag and Ni, a coarser mesh of k-points may change the gradient by up to a quarter, or by 0.04 × 10²¹ V/m² where it is small.", "The remaining notes are on the crystal's structure and ground state.", "The electrons with a U may settle in several states, and this is the lowest that a search found in this cell.", "The crystal comes out as a metal with its U, which suits insulators: a U favours moments, and an order of charges or orbitals that would open a gap can be missed."]}, "run_times": {"this_property": ["Our DFT code, r²SCAN+U single point with electric field gradients, 2 runs (11 atoms, spin-polarised): 44 s (672 k-points) and 92 s (1,440 k-points) on 16 vCPUs (AMD EPYC).", "Our DFT code, r²SCAN+U single point (11 atoms, 672 k-points, spin-polarised): 52 s on 16 vCPUs (AMD EPYC).", "Together these used 50 vCPU-minutes."]}}